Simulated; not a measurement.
{"material": "Ni₃Si on GaAs(001)", "family": "metallic compounds on III–V and II–VI semiconductors", "design": {"semiconductor": "GaAs", "face": "(001)", "contact": "Ni3Si"}, "name": "Ni₃Si on GaAs(001)", "semiconductor": "GaAs", "semiconductor_face": "(001)", "contact": "Ni3Si", "contact_structure": "Cu₃Au type", "contact_space_group": "Pm-3m", "spin": "none, so any magnetic order is left out", "terminating_element": null, "segregated_element": null, "method": "Periodic cells of alternating semiconductor and contact, each with two interfaces and its own orientation of the contact, which takes the strain. The learned potential PET-MAD chose each cell's endings and arrangement. Our DFT code then relaxed all but the semiconductor's middle in r²SCAN (PAW, 480 eV). A barrier joins r²SCAN's Fermi level to the bulk's HSE06 band edges through the electrostatic potential in that middle, with spin–orbit coupling in the valence edge. It and the interface energy are means of the cell's two interfaces. The interface energy is against the bulk semiconductor and the strained contact, whose strain energy is the learned potential's, at the chemical potentials given, which are in the middle of any range that is left free, and against the pure element for any added atoms. That with no reservoir has each cell at the potentials that favour it least, of those that the two crystals allow. A relaxation has settled once its forces are under 0.12 eV/Å and the next step promises under 0.03 eV, or once they are under 0.35 eV/Å and two steps have gained under 0.03 eV.", "check_against_measurements": {"summary": "This method failed its comparison with measurements on such contacts. Against 47 published barriers of cleanly laid contacts on III–V crystals, nearly all pure metals and two on an antimony-covered face, it was 0.30 eV off (root mean square), and 0.19 eV too low on average. The difference between two contacts on one crystal was 0.22 eV off, which is worse than the 0.17 eV of predicting none, though the difference between two semiconductors under one metal did beat that. These compounds, the ordered alloys and interface energies are unchecked. So these values are this method's, and aren't known to be a real contact's.", "properties": {}}, "notes": ["with one cell, the barrier is that of the arrangement found, and another search could give a different one", "arsenic's chemical potential is against its layers as r²SCAN relaxed them, which lie much further apart than in grey arsenic", "every interface is clean and at 0 K; the search lets the outer 3 to 4 Å of each crystal mix, which for a reactive metal can take up most or all of the contact, as that may be only 11 Å thick", "the search is short and can miss the lowest arrangement, and the barriers have no image lowering or band bending", "the k-mesh is shifted to leave out the zone's centre, so states at a band's very edge aren't sampled; a negative barrier means that the Fermi level lies in the band, and its size is rough", "VASP supplied the band edges' small steps from the k-mesh to the true extrema, and the spin–orbit shift"], "electron_barrier_eV": 0.82, "hole_barrier_eV": 0.41, "hse06_band_gap_eV": 1.23, "interface_energy_J_per_m2": 1.15, "interface_energy_with_no_reservoir_J_per_m2": 1.63, "values_are": "means over the cells", "cells_without_a_result": 0, "barrier_standard_error_eV": 0.28, "barrier_standard_error_is": "from the difference between a cell's two interfaces", "chemical_potentials_against_the_elements_eV": {"Ga": -0.45, "As": -0.45, "Ni": -0.29, "Si": -0.87}, "cells": [{"contact_face": "(100)", "contact_strains_percent": [3.5, 3.5], "area_angstrom2": 64.3, "formula": "As31Ga29Ni70Si20", "electron_barrier_eV": 0.82, "hole_barrier_eV": 0.41, "interface_energy_J_per_m2": 1.15, "rough_electron_barriers_at_the_semiconductors_upper_and_lower_faces_from_the_field_in_its_middle_eV": [0.54, 1.09], "depth_of_the_deepest_atom_whose_bonding_differs_from_the_bulks_angstrom": 5.7, "k_mesh": [4, 4, 1], "largest_force_eV_per_angstrom": 0.03, "relaxation_settled": true, "thickest_mixed_layer_angstrom": 0.0, "contact_atoms": 90, "contact_atoms_over_3.6_angstrom_from_the_semiconductors": 59, "structure_from_the_learned_potential": {"lattice_angstrom": [[8.019, 0.0, 0.0], [0.0, 8.019, 0.0], [3.587, 3.859, 36.188]], "species": ["Ni", "Ni", "Ni", "Ni", "Ni", "Si", "Si", "Si", "Si", "Si", "Ni", "Ni", "Ni", "Ni", "Ni", "Ni", "Ni", "Ni", "Ni", "Ni", "As", "As", "As", "As", "Ga", "Ga", "Ga", "Ga", "As", "As", "As", "As", "Ga", "Ga", "Ga", "Ga", "As", "As", "As", "As", "Ga", "Ga", "Ga", "Ga", "As", "As", "As", "As", "Ga", "Ga", "Ga", "Ga", "As", "As", "As", "As", "Ga", "Ga", "Ga", "Ga", "As", "As", "As", "As", "Ga", "Ga", "Ga", "Ga", "As", "As", "As", "As", "Ga", "Ga", "Ga", "Ga", "Ga", "As", "As", "As", "Ni", "Ni", "Ni", "Ni", "Ni", "Ni", "Ni", "Ni", "Ni", "Ni", "Si", "Si", "Si", "Si", "Si", "Ni", "Ni", "Ni", "Ni", "Ni", "Ni", "Ni", "Ni", "Ni", "Ni", "Ni", "Ni", "Ni", "Ni", "Ni", "Ni", "Ni", "Ni", "Ni", "Ni", "Si", "Si", "Si", "Si", "Si", "Ni", "Ni", "Ni", "Ni", "Ni", "Ni", "Ni", "Ni", "Ni", "Ni", "Ni", "Ni", "Ni", "Ni", "Ni", "Si", "Si", "Si", "Si", "Si", "Ni", "Ni", "Ni", "Ni", "Ni", "Ni", "Ni", "Ni", "Ni", "Ni"], "cartesian_positions_angstrom": [[3.535, 6.422, -14.792], [0.194, 4.816, -14.803], [6.692, -0.011, -14.798], [5.171, 3.278, -14.787], [1.762, 1.61, -14.773], [2.662, 4.044, -14.752], [4.314, 0.768, -14.742], [1.016, 7.27, -14.729], [5.89, 5.628, -14.72], [7.481, 2.427, -14.712], [3.48, 2.405, -13.263], [1.854, 5.658, -13.222], [2.668, 0.01, -13.151], [5.894, 1.562, -13.14], [4.269, 4.807, -13.103], [1.06, 3.286, -13.109], [5.106, 7.225, -13.087], [7.466, 6.464, -13.094], [6.704, 4.038, -13.038], [0.195, 0.806, -13.027], [1.884, 1.66, -11.751], [5.064, 3.119, -11.728], [3.474, 6.419, -11.679], [0.3, 4.972, -11.6], [6.602, 7.944, -11.368], [1.949, 5.826, -9.794], [2.73, 1.929, -9.496], [5.23, 2.277, -9.347], [6.052, 0.017, -8.792], [5.977, 4.415, -8.558], [1.955, 7.887, -8.459], [2.006, 3.927, -8.319], [4.043, 7.903, -7.158], [7.922, 0.024, -7.136], [7.862, 4.008, -7.085], [4.109, 4.046, -7.023], [4.028, 6.014, -5.613], [4.033, 1.947, -5.715], [8.0, 6.036, -5.679], [7.999, 2.003, -5.676], [6.015, 2.005, -4.253], [6.015, 6.015, -4.253], [2.005, 2.005, -4.253], [2.005, 6.015, -4.253], [6.015, 4.01, -2.835], [6.015, 0.0, -2.835], [2.005, 4.01, -2.835], [2.005, 0.0, -2.835], [0.0, 0.0, -1.418], [0.0, 4.01, -1.418], [4.01, 0.0, -1.418], [4.01, 4.01, -1.418], [0.0, 2.005, 0.0], [0.0, 6.015, 0.0], [4.01, 2.005, 0.0], [4.01, 6.015, 0.0], [2.005, 6.015, 1.418], [2.005, 2.005, 1.418], [6.015, 6.015, 1.418], [6.015, 2.005, 1.418], [2.005, 0.0, 2.835], [2.005, 4.01, 2.835], [6.015, 0.0, 2.835], [6.015, 4.01, 2.835], [4.01, 4.01, 4.253], [4.01, 0.0, 4.253], [8.019, 4.01, 4.253], [8.019, 0.0, 4.253], [4.025, 6.026, 5.778], [4.427, 2.1, 5.587], [7.614, 5.952, 5.639], [8.075, 1.963, 5.768], [1.754, 5.893, 6.635], [2.305, 1.9, 6.699], [4.815, 3.054, 7.89], [5.538, 5.726, 7.888], [7.313, 2.175, 8.132], [2.081, 3.926, 8.25], [0.709, 7.226, 8.492], [3.697, 0.436, 8.357], [6.287, 3.923, 9.542], [5.464, 1.47, 9.585], [3.89, 4.629, 9.619], [3.04, 2.256, 9.691], [7.007, 6.304, 9.717], [1.441, 5.479, 9.868], [7.862, 0.732, 9.911], [0.626, 3.117, 9.867], [2.27, 7.867, 10.079], [4.663, 7.017, 9.813], [4.671, 3.092, 11.352], [7.781, 4.702, 11.374], [6.236, 7.894, 11.381], [1.472, 1.547, 11.428], [3.116, 6.165, 11.405], [6.908, 2.348, 11.41], [5.463, 5.372, 11.402], [2.36, 3.852, 11.435], [4.003, 0.796, 11.434], [0.528, 7.013, 11.473], [1.447, 5.468, 13.065], [6.248, 3.881, 13.161], [3.056, 2.263, 13.128], [7.85, 0.693, 13.014], [4.663, 7.079, 13.02], [0.632, 3.098, 13.002], [5.467, 1.478, 13.193], [2.264, 7.877, 12.94], [7.031, 6.269, 13.133], [3.857, 4.667, 13.128], [2.208, 3.868, 14.753], [7.145, 2.268, 14.754], [3.791, 0.59, 14.744], [0.694, 7.138, 14.718], [5.413, 5.514, 14.767], [7.883, 4.668, 14.75], [4.644, 3.086, 14.777], [1.441, 1.46, 14.731], [6.267, 7.88, 14.746], [3.043, 6.294, 14.74], [1.442, 5.491, 16.403], [6.259, 3.879, 16.391], [3.044, 2.264, 16.398], [7.861, 0.662, 16.442], [4.653, 7.084, 16.454], [0.639, 3.074, 16.463], [5.458, 1.464, 16.346], [2.238, 7.882, 16.484], [7.068, 6.284, 16.367], [3.849, 4.678, 16.43], [2.248, 3.886, 18.075], [7.003, 2.269, 18.089], [3.905, 0.706, 18.079], [0.588, 7.036, 18.097], [5.51, 5.479, 18.094], [7.85, 4.69, 18.099], [4.666, 3.068, 18.079], [1.447, 1.476, 18.086], [6.26, 7.883, 18.102], [3.049, 6.27, 18.088], [1.448, 5.476, 19.771], [6.251, 3.875, 19.8], [3.046, 2.271, 19.732], [7.865, 0.663, 19.74], [4.65, 7.088, 19.746], [0.645, 3.07, 19.716], [5.45, 1.478, 19.815], [2.253, 7.884, 19.676], [7.059, 6.272, 19.859], [3.845, 4.676, 19.717]]}, "structure_relaxed_in_r2scan": {"lattice_angstrom": [[8.019, 0.0, 0.0], [0.0, 8.019, 0.0], [3.58, 3.868, 36.208]], "species": ["Ni", "Ni", "Ni", "Ni", "Ni", "Si", "Si", "Si", "Si", "Si", "Ni", "Ni", "Ni", "Ni", "Ni", "Ni", "Ni", "Ni", "Ni", "Ni", "As", "As", "As", "As", "Ga", "Ga", "Ga", "Ga", "As", "As", "As", "As", "Ga", "Ga", "Ga", "Ga", "As", "As", "As", "As", "Ga", "Ga", "Ga", "Ga", "As", "As", "As", "As", "Ga", "Ga", "Ga", "Ga", "As", "As", "As", "As", "Ga", "Ga", "Ga", "Ga", "As", "As", "As", "As", "Ga", "Ga", "Ga", "Ga", "As", "As", "As", "As", "Ga", "Ga", "Ga", "Ga", "Ga", "As", "As", "As", "Ni", "Ni", "Ni", "Ni", "Ni", "Ni", "Ni", "Ni", "Ni", "Ni", "Si", "Si", "Si", "Si", "Si", "Ni", "Ni", "Ni", "Ni", "Ni", "Ni", "Ni", "Ni", "Ni", "Ni", "Ni", "Ni", "Ni", "Ni", "Ni", "Ni", "Ni", "Ni", "Ni", "Ni", "Si", "Si", "Si", "Si", "Si", "Ni", "Ni", "Ni", "Ni", "Ni", "Ni", "Ni", "Ni", "Ni", "Ni", "Ni", "Ni", "Ni", "Ni", "Ni", "Si", "Si", "Si", "Si", "Si", "Ni", "Ni", "Ni", "Ni", "Ni", "Ni", "Ni", "Ni", "Ni", "Ni"], "cartesian_positions_angstrom": [[3.557, 6.426, -14.803], [0.196, 4.808, -14.812], [6.7, -0.029, -14.806], [5.172, 3.282, -14.796], [1.762, 1.598, -14.784], [2.672, 4.029, -14.758], [4.308, 0.755, -14.75], [1.022, 7.276, -14.743], [5.894, 5.626, -14.732], [7.49, 2.416, -14.719], [3.48, 2.393, -13.252], [1.868, 5.658, -13.245], [2.675, 0.005, -13.132], [5.891, 1.556, -13.168], [4.273, 4.791, -13.095], [1.075, 3.283, -13.104], [5.113, 7.217, -13.075], [7.478, 6.454, -13.096], [6.712, 4.033, -13.038], [0.2, 0.799, -13.019], [1.869, 1.648, -11.74], [5.086, 3.1, -11.732], [3.483, 6.406, -11.687], [0.324, 4.955, -11.62], [6.609, 7.947, -11.371], [1.96, 5.839, -9.79], [2.731, 1.955, -9.48], [5.215, 2.289, -9.33], [6.078, 0.036, -8.819], [5.964, 4.437, -8.558], [1.956, 7.897, -8.454], [1.986, 3.951, -8.303], [4.06, 7.895, -7.18], [7.931, 0.026, -7.133], [7.842, 4.019, -7.09], [4.105, 4.054, -7.018], [4.024, 6.022, -5.608], [4.031, 1.946, -5.717], [7.998, 6.036, -5.674], [8.0, 2.011, -5.677], [6.015, 2.005, -4.253], [6.015, 6.015, -4.253], [2.005, 2.005, -4.253], [2.005, 6.015, -4.253], [6.015, 4.01, -2.835], [6.015, 0.0, -2.835], [2.005, 4.01, -2.835], [2.005, 0.0, -2.835], [0.0, 0.0, -1.418], [0.0, 4.01, -1.418], [4.01, 0.0, -1.418], [4.01, 4.01, -1.418], [0.0, 2.005, 0.0], [0.0, 6.015, 0.0], [4.01, 2.005, 0.0], [4.01, 6.015, 0.0], [2.005, 6.015, 1.418], [2.005, 2.005, 1.418], [6.015, 6.015, 1.418], [6.015, 2.005, 1.418], [2.005, 0.0, 2.835], [2.005, 4.01, 2.835], [6.015, 0.0, 2.835], [6.015, 4.01, 2.835], [4.01, 4.01, 4.253], [4.01, 0.0, 4.253], [8.019, 4.01, 4.253], [8.019, 0.0, 4.253], [4.048, 6.031, 5.77], [4.411, 2.096, 5.598], [7.627, 5.956, 5.63], [8.045, 1.964, 5.762], [1.771, 5.887, 6.65], [2.272, 1.914, 6.705], [4.792, 3.043, 7.932], [5.529, 5.743, 7.914], [7.312, 2.17, 8.152], [2.076, 3.926, 8.251], [0.714, 7.249, 8.504], [3.7, 0.424, 8.372], [6.299, 3.934, 9.535], [5.471, 1.465, 9.61], [3.883, 4.643, 9.632], [3.05, 2.26, 9.699], [7.014, 6.307, 9.717], [1.437, 5.486, 9.847], [7.864, 0.731, 9.925], [0.63, 3.12, 9.866], [2.27, 7.869, 10.106], [4.666, 7.022, 9.838], [4.668, 3.097, 11.367], [7.787, 4.7, 11.393], [6.239, 7.895, 11.4], [1.465, 1.556, 11.442], [3.111, 6.157, 11.417], [6.908, 2.358, 11.416], [5.476, 5.365, 11.408], [2.35, 3.857, 11.436], [4.003, 0.809, 11.439], [0.516, 6.998, 11.479], [1.454, 5.465, 13.076], [6.25, 3.879, 13.176], [3.049, 2.268, 13.129], [7.851, 0.699, 13.013], [4.658, 7.077, 13.014], [0.628, 3.101, 13.009], [5.467, 1.48, 13.202], [2.263, 7.881, 12.928], [7.026, 6.272, 13.148], [3.86, 4.668, 13.128], [2.209, 3.867, 14.763], [7.149, 2.264, 14.761], [3.782, 0.588, 14.744], [0.702, 7.147, 14.711], [5.407, 5.52, 14.771], [7.881, 4.665, 14.762], [4.638, 3.09, 14.784], [1.44, 1.46, 14.746], [6.261, 7.883, 14.755], [3.042, 6.294, 14.753], [1.441, 5.495, 16.401], [6.257, 3.881, 16.392], [3.049, 2.265, 16.406], [7.862, 0.659, 16.45], [4.652, 7.086, 16.456], [0.637, 3.074, 16.471], [5.455, 1.468, 16.346], [2.238, 7.885, 16.49], [7.071, 6.288, 16.363], [3.85, 4.68, 16.438], [2.244, 3.894, 18.077], [6.992, 2.27, 18.092], [3.912, 0.707, 18.085], [0.588, 7.033, 18.106], [5.517, 5.485, 18.098], [7.852, 4.696, 18.1], [4.662, 3.066, 18.088], [1.447, 1.475, 18.09], [6.258, 7.883, 18.103], [3.043, 6.274, 18.092], [1.445, 5.476, 19.789], [6.253, 3.879, 19.802], [3.047, 2.274, 19.732], [7.862, 0.667, 19.742], [4.654, 7.091, 19.755], [0.646, 3.073, 19.713], [5.453, 1.481, 19.834], [2.254, 7.886, 19.682], [7.058, 6.278, 19.869], [3.842, 4.682, 19.716]]}}], "notes_on_the_results": {"notes": ["the search could add or remove atoms at the chemical potentials given, as if from a reservoir, and the interface energy includes what that gained; had the two crystals been their only source, with pure elements left over, the same cells would give 1.63 J/m², or less if those elements reacted in turn", "the calculated gap is 0.2 to 0.4 eV narrower than the measured one"]}, "run_times": ["structure search with the learned potential PET-MAD, 2 runs (150 to 227 atoms): 749 to 890 s each on 16 vCPUs (AMD EPYC, Intel Xeon).", "r²SCAN relaxation in our DFT code (150 atoms): 303 s on 16 vCPUs (Intel Xeon).", "r²SCAN single point in our DFT code (150 atoms): 2,780 s on 16 vCPUs (Intel Xeon)."]}